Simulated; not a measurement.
{"material": "amorphous SiO₂/largely crystalline HfO₂ with an oxide layer of 75% Zr and 25% Ga", "family": "dipole layers between amorphous silica and largely crystalline hafnia", "design": {"dopant": "Ga", "codopant": "Zr", "share": 75}, "added_cations_1e14_per_cm2": {"Ga": 1.81, "Zr": 5.44}, "method": "Learned potentials made this structure. NEP89 quenched the two films, and PET-MAD relaxed them, and then, with every mass set to 25 u, melted the middle of the stack at 5000 K, held it at 3200 K for 4.5 ps, cooled it to 1400 K in 9 ps and then to 100 K, and relaxed it. r²SCAN at 500 eV (PAW, Γ point, dipole correction) then relaxed it for up to 12 steps, towards 0.12 eV/Å. Atoms tagged 0 stayed where the potentials put them, and those tagged 2 moved as one body. The undoped stacks' and crystalline oxides' values were calculated beforehand in the DFT code, with the same PAW files. A threshold shift is the vacuum step of a blank, which is the same stack with a layer of HfO₂, less this stack's.", "check_against_measurements": "This method missed its check: for six elements, differences between mean shifts were 0.32 V off, where 0.25 was allowed and predicting no change gives 0.44. That supports a large change's direction, and not its size. The other quantities are unchecked. No measured shift was compared for Ga. No measured shift was compared for Zr.", "limits": "There is no silicon channel, gate metal or fixed charge, and the layer was put at the interface by hand. The potentials have no explicit long-range electrostatics. PET-MAD's energies favour large dipoles more than r²SCAN's do, so it probably exaggerates differences between layers. The slab's free faces can set its gap. The melt's height is fixed by an assumed volume for each oxide, which the added thickness mostly repeats.", "note": "This is one small glass. Its step scatters from glass to glass by 0.6 to 1.2 V, depending on the layer, so only the mean of many is a prediction. A state's shares are as the DFT code divides it among the atoms, and another division would give other shares.", "zero_of_the_shifts": "The blank only adds HfO₂ to HfO₂, which should shift nothing, yet its vacuum step lies 0.26 ± 0.05 V from that of the stack with no layer, for an unknown cause. So the zero of these shifts is unsure by about that much, and those from the blank were mostly more negative than the measured ones. This layer's mean shift is negative from the blank and positive from the stack with no layer, so the calculation doesn't show which way it moves a threshold.", "threshold_shift_of_all_cells_V": {"mean": -0.152, "standard_error": 0.068, "cells": 128, "mean_from_the_stack_with_no_layer": 0.113}, "r2SCAN": {"vacuum_step_hafnia_less_silica_eV": -1.225, "slab_gap_eV": 3.874, "highest_filled_state_shares": {"O": 0.96, "Si": 0.0, "Hf": 0.04, "Ga": 0.0, "Zr": 0.0}, "lowest_empty_state_shares": {"O": 0.35, "Si": 0.02, "Hf": 0.04, "Ga": 0.01, "Zr": 0.58}, "threshold_shift_V": -0.041, "largest_force_left_eV_per_angstrom": 0.069, "dopants": {"Ga": {"effective_coordination_number": 4.75, "oxygen_bond_angstrom": 1.914, "share_of_its_oxygens_on_Si": 0.11, "share_of_its_oxygens_on_Hf": 0.67}, "Zr": {"effective_coordination_number": 5.11, "oxygen_bond_angstrom": 2.076, "share_of_its_oxygens_on_Si": 0.54, "share_of_its_oxygens_on_Hf": 0.54}}, "Si_O_Si_bridges": 40, "oxygens_on_one_Si": 16, "O_O_bonds": 0}, "structure_from_the_learned_potentials": {"cell_angstrom": [10.5, 10.5, 29.0], "elements": "O O Si O O O O O O Si Si O Si Si Si O O O Si O O O Si O O O Si Si O O Si O O O Si O Si O O Si O O O O O Si O Si O Si Si O O Si Si Si O O O O O Si O O O O Si Si O O O O Hf O O Hf Hf O O Hf O O O Hf O O O O O O O O O Hf O O O Hf Hf O O Hf O Hf O O Hf O Hf O Hf O O O Hf O Hf Hf O O O O O Hf Hf O Hf Hf Hf Hf O O O O O O Hf O O O O Hf O O O O O Ga Zr O Ga O O Zr Zr O O Zr O O Zr O O O O O Zr", "tags": "01111011100000101111101111100001011011100010001001100011011011101101010121122121111122211211222211222111122221212111122222112112111111221122222211111111111111111111111", "positions_angstrom": [[4.499, 5.243, 8.136], [1.94, 2.742, 9.918], [5.969, 4.514, 11.67], [7.677, 7.366, 14.434], [8.053, 0.374, 17.475], [5.368, 9.921, 7.966], [5.785, 4.677, 13.274], [9.373, 10.155, 10.148], [9.789, 5.503, 11.123], [0.792, 3.009, 8.786], [7.914, 2.068, 6.512], [8.447, 5.785, 8.645], [2.76, 0.124, 5.772], [0.438, 2.083, 6.002], [8.482, 6.05, 10.275], [2.792, 8.955, 5.358], [3.136, 4.116, 14.213], [8.637, 7.658, 10.386], [10.331, 4.829, 12.492], [2.008, 8.492, 15.772], [0.414, 8.515, 11.672], [0.823, 3.657, 5.617], [3.552, 7.987, 10.471], [6.13, 0.896, 9.965], [8.58, 9.126, 12.543], [8.28, 1.601, 11.419], [1.494, 2.359, 11.441], [3.788, 9.513, 8.159], [1.086, 4.467, 8.068], [6.609, 2.054, 5.507], [2.963, 7.455, 6.189], [2.793, 6.587, 9.938], [4.731, 3.863, 5.882], [6.133, 2.932, 11.495], [4.269, 5.901, 9.617], [4.02, 1.155, 5.353], [2.221, 5.389, 14.398], [0.926, 5.748, 13.395], [3.167, 8.275, 11.992], [8.201, 5.135, 7.188], [9.337, 1.757, 5.759], [6.716, 5.608, 6.619], [0.432, 1.142, 11.47], [8.079, 3.522, 7.216], [2.84, 0.066, 7.391], [6.01, 0.874, 8.382], [5.027, 7.336, 10.021], [5.057, 2.26, 6.04], [9.622, 5.495, 6.418], [9.583, 1.228, 10.566], [6.664, 1.435, 11.396], [3.342, 8.028, 7.666], [1.396, 0.926, 5.312], [5.08, 5.308, 6.607], [2.609, 1.34, 13.952], [8.66, 8.576, 14.053], [7.493, 1.018, 7.703], [2.659, 1.914, 12.446], [1.966, 10.311, 13.926], [1.676, 6.366, 6.206], [4.652, 4.84, 10.769], [8.707, 0.432, 15.969], [9.892, 2.522, 9.572], [4.261, 6.503, 5.808], [3.383, 9.422, 9.725], [9.119, 4.314, 13.424], [0.707, 5.04, 6.555], [9.411, 8.855, 11.149], [0.707, 1.94, 7.584], [0.802, 3.636, 12.093], [5.08, 1.998, 7.652], [6.159, 0.481, 12.577], [9.072, 4.872, 22.149], [9.186, 7.798, 19.746], [7.875, 9.952, 14.886], [3.821, 2.285, 23.255], [7.321, 2.286, 23.257], [7.198, 5.383, 11.014], [5.57, 6.234, 23.63], [9.279, 9.28, 18.272], [1.907, 10.465, 20.09], [9.122, 7.539, 16.797], [8.79, 10.343, 19.932], [7.35, 6.846, 19.713], [0.317, 9.009, 21.873], [9.073, 3.43, 23.679], [3.82, 9.008, 21.87], [5.56, 7.777, 19.806], [2.866, 0.015, 17.597], [3.824, 6.286, 21.671], [7.328, 5.629, 18.144], [0.692, 8.312, 18.102], [7.315, 9.007, 21.872], [9.065, 10.121, 22.157], [7.318, 6.288, 21.671], [9.066, 0.986, 23.629], [0.412, 3.147, 17.997], [0.409, 6.733, 19.706], [5.568, 10.124, 22.16], [7.325, 3.758, 21.863], [2.07, 3.427, 23.673], [0.707, 1.625, 19.537], [2.604, 2.475, 18.892], [4.997, 3.562, 14.797], [6.319, 4.744, 15.919], [0.321, 6.288, 21.67], [5.573, 4.874, 22.148], [5.569, 0.989, 23.636], [0.317, 7.531, 23.26], [5.633, 2.538, 19.308], [3.819, 7.532, 23.259], [2.151, 7.659, 20.11], [9.065, 8.676, 23.684], [5.61, 5.212, 19.991], [9.189, 4.14, 18.288], [2.034, 5.101, 19.888], [5.48, 9.047, 18.013], [0.319, 2.285, 23.253], [2.068, 6.232, 23.626], [3.823, 3.756, 21.861], [2.069, 0.986, 23.626], [0.317, 1.037, 21.67], [7.322, 8.308, 18.073], [5.779, 4.189, 18.134], [7.315, 7.532, 23.26], [9.143, 5.238, 20.004], [4.31, 1.424, 18.196], [2.068, 10.119, 22.154], [7.509, 1.427, 19.365], [3.902, 6.582, 19.617], [5.618, 0.057, 19.373], [8.962, 4.896, 16.272], [1.765, 1.802, 15.283], [1.666, 5.384, 15.948], [3.826, 1.037, 21.672], [2.068, 8.675, 23.682], [2.087, 4.304, 18.004], [0.405, 5.708, 17.983], [7.316, 1.038, 21.673], [0.321, 3.757, 21.859], [5.566, 8.679, 23.688], [2.072, 4.871, 22.148], [9.069, 6.234, 23.628], [5.571, 3.432, 23.674], [9.226, 2.452, 19.701], [4.526, 2.978, 16.895], [3.662, 8.124, 18.18], [3.888, 7.927, 15.427], [0.457, 7.134, 16.311], [3.031, 6.796, 14.207], [2.26, 9.146, 18.894], [4.559, 9.238, 14.403], [9.982, 9.933, 16.105], [1.417, 0.072, 16.237], [1.654, 8.41, 13.208], [5.426, 7.529, 16.391], [9.132, 1.881, 15.474], [7.305, 6.657, 16.271], [10.21, 8.068, 14.365], [3.926, 5.291, 18.01], [8.175, 3.587, 15.004], [7.554, 3.026, 17.862], [4.159, 1.579, 14.404], [6.574, 2.289, 14.76], [5.347, 0.167, 16.75], [0.282, 0.408, 18.095], [5.739, 0.244, 14.51]]}, "structure_after_r2SCAN": {"cell_angstrom": [10.5, 10.5, 29.0], "elements": "O O Si O O O O O O Si Si O Si Si Si O O O Si O O O Si O O O Si Si O O Si O O O Si O Si O O Si O O O O O Si O Si O Si Si O O Si Si Si O O O O O Si O O O O Si Si O O O O Hf O O Hf Hf O O Hf O O O Hf O O O O O O O O O Hf O O O Hf Hf O O Hf O Hf O O Hf O Hf O Hf O O O Hf O Hf Hf O O O O O Hf Hf O Hf Hf Hf Hf O O O O O O Hf O O O O Hf O O O O O Ga Zr O Ga O O Zr Zr O O Zr O O Zr O O O O O Zr", "tags": "01111011100000101111101111100001011011100010001001100011011011101101010121122121111122211211222211222111122221212111122222112112111111221122222211111111111111111111111", "positions_angstrom": [[4.499, 5.243, 8.136], [2.003, 2.727, 9.819], [6.255, 4.672, 11.574], [7.584, 7.762, 14.118], [8.11, 0.919, 17.178], [5.368, 9.921, 7.966], [6.268, 4.602, 13.213], [9.684, 10.387, 10.036], [10.01, 5.794, 10.944], [0.792, 3.009, 8.786], [7.914, 2.068, 6.512], [8.447, 5.785, 8.645], [2.76, 0.124, 5.772], [0.438, 2.083, 6.002], [8.641, 6.276, 10.184], [2.792, 8.955, 5.358], [3.304, 4.495, 14.0], [8.828, 7.888, 10.17], [10.594, 5.176, 12.313], [1.828, 8.806, 15.5], [0.567, 8.705, 11.58], [0.823, 3.657, 5.617], [3.613, 8.032, 10.463], [6.134, 0.905, 9.964], [8.656, 9.417, 12.278], [8.32, 1.561, 11.453], [1.609, 2.616, 11.382], [3.788, 9.513, 8.159], [1.086, 4.467, 8.068], [6.609, 2.054, 5.507], [2.963, 7.455, 6.189], [2.872, 6.599, 10.004], [4.731, 3.863, 5.882], [6.475, 3.169, 11.077], [4.353, 5.962, 9.611], [4.02, 1.155, 5.353], [2.382, 5.744, 14.293], [1.141, 6.17, 13.226], [3.325, 8.347, 12.003], [8.201, 5.135, 7.188], [9.337, 1.757, 5.759], [6.716, 5.608, 6.619], [0.442, 1.518, 11.641], [8.079, 3.522, 7.216], [2.84, 0.066, 7.391], [6.01, 0.874, 8.382], [5.074, 7.438, 9.907], [5.057, 2.26, 6.04], [9.622, 5.495, 6.418], [9.672, 1.4, 10.63], [6.706, 1.602, 11.304], [3.342, 8.028, 7.666], [1.396, 0.926, 5.312], [5.08, 5.308, 6.607], [2.664, 1.632, 13.767], [8.629, 8.937, 13.806], [7.493, 1.018, 7.703], [2.858, 2.168, 12.268], [2.058, 10.606, 13.729], [1.676, 6.366, 6.206], [4.846, 5.027, 10.84], [8.712, 0.895, 15.651], [9.905, 2.674, 9.609], [4.261, 6.503, 5.808], [3.359, 9.452, 9.717], [9.38, 4.631, 13.209], [0.707, 5.04, 6.555], [9.601, 9.058, 10.985], [0.707, 1.94, 7.584], [1.136, 4.039, 11.916], [5.08, 1.998, 7.652], [6.038, 0.889, 12.564], [9.1, 5.446, 21.85], [9.266, 8.353, 19.53], [7.876, 10.324, 14.63], [3.849, 2.859, 22.955], [7.349, 2.86, 22.957], [7.394, 5.705, 11.048], [5.598, 6.808, 23.33], [9.317, 9.808, 18.013], [1.973, 10.986, 19.764], [8.997, 7.973, 16.585], [8.937, 10.961, 19.66], [7.435, 7.404, 19.423], [0.345, 9.583, 21.574], [9.102, 4.004, 23.379], [3.848, 9.582, 21.571], [5.522, 8.211, 19.504], [2.858, 0.465, 17.278], [3.853, 6.86, 21.372], [7.342, 6.134, 17.891], [0.674, 8.769, 17.797], [7.343, 9.581, 21.572], [9.093, 10.695, 21.857], [7.347, 6.862, 21.372], [9.094, 1.56, 23.33], [0.392, 3.621, 17.731], [0.445, 7.257, 19.406], [5.596, 10.698, 21.86], [7.353, 4.332, 21.564], [2.098, 4.002, 23.373], [0.663, 2.1, 19.246], [2.554, 2.968, 18.725], [5.007, 3.77, 14.786], [6.234, 5.117, 15.754], [0.349, 6.863, 21.37], [5.601, 5.448, 21.848], [5.597, 1.563, 23.336], [0.346, 8.105, 22.96], [5.675, 2.99, 19.096], [3.847, 8.106, 22.96], [2.217, 8.199, 19.764], [9.093, 9.25, 23.384], [5.578, 5.681, 19.712], [9.186, 4.663, 18.01], [2.052, 5.645, 19.596], [5.539, 9.533, 17.864], [0.347, 2.859, 22.954], [2.096, 6.806, 23.326], [3.851, 4.33, 21.562], [2.097, 1.56, 23.327], [0.345, 1.611, 21.37], [7.401, 9.036, 18.098], [5.772, 4.65, 17.915], [7.343, 8.106, 22.961], [9.147, 5.803, 19.715], [4.247, 1.839, 18.193], [2.096, 10.694, 21.855], [7.571, 1.975, 19.083], [3.898, 7.034, 19.303], [5.457, 0.468, 19.334], [8.913, 5.315, 15.907], [1.686, 2.172, 14.955], [1.651, 5.657, 15.754], [3.855, 1.611, 21.373], [2.097, 9.249, 23.383], [2.084, 4.742, 17.742], [0.348, 6.156, 17.719], [7.344, 1.612, 21.373], [0.349, 4.332, 21.56], [5.594, 9.253, 23.389], [2.101, 5.446, 21.848], [9.097, 6.808, 23.328], [5.6, 4.006, 23.375], [9.213, 3.044, 19.448], [4.428, 3.394, 16.78], [3.632, 8.545, 17.68], [3.827, 8.279, 15.674], [0.301, 7.474, 16.027], [3.228, 7.124, 14.315], [2.246, 9.64, 18.545], [4.463, 9.604, 14.605], [9.958, 10.357, 15.816], [1.386, 0.451, 15.933], [1.786, 8.642, 13.156], [5.625, 7.957, 16.327], [9.178, 2.301, 15.064], [7.292, 6.947, 15.914], [10.133, 8.358, 14.163], [3.916, 5.762, 17.704], [8.14, 3.962, 14.612], [7.552, 3.535, 17.623], [4.146, 1.877, 14.382], [6.601, 2.516, 14.846], [5.397, 0.708, 16.738], [0.313, 0.894, 17.776], [5.718, 0.545, 14.506]]}, "run_times": ["melt and quench of 2 cells with the learned potential PET-MAD, 64 runs (167 atoms): 3,161 to 8,061 s each on 4 vCPUs (AMD EPYC).", "r²SCAN relaxation, 128 runs (167 atoms): 102 to 1,540 s each on 16 vCPUs (AMD EPYC, Intel Xeon).", "HSE06 single point, 4 runs (167 atoms): 429 to 644 s each on 16 vCPUs (AMD EPYC)."]}